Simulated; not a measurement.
{"formula": "C6H6CeNO8S", "space_group": "P-1", "property": "electric field gradients and quadrupole couplings", "method": {"name": "r²SCAN+rVV10", "program": "dft", "known_error": "In our tests on 74 crystals, none a known magnet or with a U, 83 quadrupole couplings lay typically 10% from the measured ones, but small ones can be far off, and in four salts with nearly degenerate d orbitals Fe's Mössbauer splittings were mostly 1.6 to 3 times too large."}, "notes": ["The gradients are for atoms at rest. Vzz is the tensor's principal value of largest size. A coupling is the size of eQVzz/h, for the isotope's tabulated quadrupole moment Q (Stone, IAEA, INDC(NDS)-0833, 2021). A site's number counts its element's sites in the structure's order.", "Spin–orbit coupling is left out, which can move the gradients at and beside Ce. In our tests it moved some heavy elements' by next to nothing, and Bi's in Bi₂Se₃ by over half.", "The gradients are those of the magnetic state, whose order, uneven filling of the orbitals or slight distortion can give a site a gradient or an asymmetry that the structure's symmetry forbids. Where it makes a site's atoms differ, the largest is given. An NQR line leaves out the hyperfine field of that order, which would split it.", "Our tests had no ²H, and no ¹⁴N in a molecule. Where water or a CH₃, NH₃ or NH₄ group turns, a measured coupling is an average, and can be far smaller.", "The remaining notes are on the crystal's structure and ground state.", "r²SCAN leaves the 4f electron of trivalent Ce at the Fermi level, which can make an insulator a metal. A partly filled 4f shell has several states in r²SCAN, and a calculation can end in one that is up to 0.1 eV per atom above the lowest.", "Beside the open 4f shell of trivalent Ce, Eu or Yb, the gap in r²SCAN+rVV10 usually opens at the 4f levels, and was 4 to 8 times too narrow in our tests on five oxides.", "r²SCAN+rVV10 can choose the wrong magnetic order, or give one to a crystal that really has none."], "caution": "Some of these results are doubtful; see the notes after them.", "structure": {"cell": {"a": 6.576, "b": 7.275, "c": 10.302, "alpha": 77.25, "beta": 86.26, "gamma": 92.04}, "sites": [["N", "2i", 0.1999, 0.1264, 0.3545], ["H", "2i", 0.1451, 0.4618, 0.777], ["H", "2i", 0.1842, 0.8448, 0.3499], ["H", "2i", 0.2233, 0.4057, 0.3633], ["H", "2i", 0.2943, 0.3252, 0.6092], ["H", "2i", 0.2693, 0.742, 0.5898], ["H", "2i", 0.3115, 0.6109, 0.8023], ["Ce", "2i", 0.3289, 0.2337, 0.0146], ["C", "2i", 0.2142, 0.9421, 0.4131], ["C", "2i", 0.2356, 0.2637, 0.4216], ["C", "2i", 0.2729, 0.2159, 0.5542], ["C", "2i", 0.2587, 0.8904, 0.5448], ["C", "2i", 0.2837, 0.0269, 0.6188], ["C", "2i", 0.3236, 0.9806, 0.7635], ["O", "2i", 0.039, 0.7367, 0.0066], ["O", "2i", 0.1049, 0.635, 0.2394], ["O", "2i", 0.1428, 0.1729, 0.233], ["O", "2i", 0.2869, 0.4792, 0.7974], ["O", "2i", 0.2639, 0.0956, 0.8294], ["O", "2i", 0.3316, 0.8743, 0.0921], ["O", "2i", 0.3371, 0.5596, 0.0664], ["O", "2i", 0.4195, 0.8342, 0.8071], ["S", "2i", 0.1958, 0.701, 0.1031]], "relaxed_in": "r²SCAN+rVV10", "starting_structure": "a measured one from the Crystallography Open Database"}, "values": {"sites": {"N": {"Vzz_1e21_V_per_m2": 4.15, "asymmetry": 0.07, "Vzz_axis": "towards a neighbouring O", "isotope": "14N", "quadrupole_coupling_size_MHz": 2.05, "highest_NQR_line_MHz": 1.57}, "H1": {"Vzz_1e21_V_per_m2": 3.49, "asymmetry": 0.09, "isotope": "2H", "quadrupole_coupling_size_MHz": 0.241, "highest_NQR_line_MHz": 0.186}, "H2": {"Vzz_1e21_V_per_m2": 2.63, "asymmetry": 0.09, "isotope": "2H", "quadrupole_coupling_size_MHz": 0.182, "highest_NQR_line_MHz": 0.14}, "H3": {"Vzz_1e21_V_per_m2": 2.63, "asymmetry": 0.09, "isotope": "2H", "quadrupole_coupling_size_MHz": 0.182, "highest_NQR_line_MHz": 0.14}, "H4": {"Vzz_1e21_V_per_m2": 2.77, "asymmetry": 0.05, "isotope": "2H", "quadrupole_coupling_size_MHz": 0.192, "highest_NQR_line_MHz": 0.146}, "H5": {"Vzz_1e21_V_per_m2": 2.83, "asymmetry": 0.06, "isotope": "2H", "quadrupole_coupling_size_MHz": 0.196, "highest_NQR_line_MHz": 0.15}, "H6": {"Vzz_1e21_V_per_m2": 3.51, "asymmetry": 0.12, "isotope": "2H", "quadrupole_coupling_size_MHz": 0.243, "highest_NQR_line_MHz": 0.189}, "Ce": {"Vzz_1e21_V_per_m2": null}, "C1": {"Vzz_1e21_V_per_m2": -3.16, "asymmetry": 0.23}, "C2": {"Vzz_1e21_V_per_m2": -3.27, "asymmetry": 0.21}, "C3": {"Vzz_1e21_V_per_m2": 3.33, "asymmetry": 0.16}, "C4": {"Vzz_1e21_V_per_m2": 3.06, "asymmetry": 0.1}, "C5": {"Vzz_1e21_V_per_m2": 2.83, "asymmetry": 0.22}, "C6": {"Vzz_1e21_V_per_m2": 3.57, "asymmetry": 0.31}, "O1": {"Vzz_1e21_V_per_m2": 13.4, "asymmetry": 0.09, "isotope": "17O", "quadrupole_coupling_size_MHz": 8.32, "highest_NQR_line_MHz": 2.49}, "O2": {"Vzz_1e21_V_per_m2": 12.7, "asymmetry": 0.12, "isotope": "17O", "quadrupole_coupling_size_MHz": 7.89, "highest_NQR_line_MHz": 2.36}, "O3": {"Vzz_1e21_V_per_m2": 25.7, "asymmetry": 0.41, "isotope": "17O", "quadrupole_coupling_size_MHz": 15.9, "highest_NQR_line_MHz": 4.62}, "O4": {"Vzz_1e21_V_per_m2": -12.4, "asymmetry": 0.89, "isotope": "17O", "quadrupole_coupling_size_MHz": 7.66, "highest_NQR_line_MHz": 2.06}, "O5": {"Vzz_1e21_V_per_m2": -13.5, "asymmetry": 0.5, "isotope": "17O", "quadrupole_coupling_size_MHz": 8.33, "highest_NQR_line_MHz": 2.39}, "O6": {"Vzz_1e21_V_per_m2": 13.6, "asymmetry": 0.18, "isotope": "17O", "quadrupole_coupling_size_MHz": 8.41, "highest_NQR_line_MHz": 2.51}, "O7": {"Vzz_1e21_V_per_m2": 13.5, "asymmetry": 0.22, "isotope": "17O", "quadrupole_coupling_size_MHz": 8.36, "highest_NQR_line_MHz": 2.49}, "O8": {"Vzz_1e21_V_per_m2": -12.6, "asymmetry": 0.68, "isotope": "17O", "quadrupole_coupling_size_MHz": 7.82, "highest_NQR_line_MHz": 2.18}, "S": {"Vzz_1e21_V_per_m2": -1.93, "asymmetry": 0.82, "isotope": "33S", "quadrupole_coupling_size_MHz": 3.23, "highest_NQR_line_MHz": 1.79}}}, "ground_state": {"method": "r²SCAN+rVV10", "program": "dft", "energy_above_hull_meV_per_atom": 206, "magnetic_order": "ferromagnetic", "kind_of_order_is_decided_in_this_method": false}, "notes_on_the_results": {"notes": ["In 10²¹ V/m², Vzz comes out as −6.41 (asymmetry 0.22) at Ce. That isn't given as a value, since the f shell may be partly filled, and this calculation can't be relied on for which of its orbitals are filled.", "By Löwdin's projections, N's p orbital along the axis of Vzz holds 1.03 electrons, and the two across it 1.26 each on average. These counts move charge from anions to cations, so they compare only between sites with like neighbours, and to about 0.03 electron. In our tests such counts followed large changes of a gradient, but not always those of about 10%.", "Where the asymmetry is near 1, Vzz's sign and axis say little.", "The remaining notes are on the crystal's structure and ground state.", "One compound that might be among its lowest competing phases, Ce₂(SO₄)₃·4H₂O (space group P2_1/c, with 116 atoms in its primitive cell), went uncalculated, so the energy above the hull may be too low.", "The magnetic order is undecided, since the lowest states are too close to rank with confidence."]}, "run_times": {"this_property": ["r²SCAN+rVV10 single point with electric field gradients (46 atoms, 96 k-points, spin-polarised): 14 min on 16 vCPUs (AMD EPYC).", "r²SCAN+rVV10 single point (46 atoms, 96 k-points, spin-polarised): 6.0 min on 32 vCPUs (AMD EPYC).", "Together these used 6.9 vCPU-hours."]}}